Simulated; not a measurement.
{"formula": "Ca2B6O11", "space_group": "P2_1/c", "property": "surface energy and band edges", "of": {"face": "(0 0 1)", "termination": "BO (out of BO2), with B at 0.41 Å, O (out of BO2) at 0.54 Å, O at 0.75 Å, BO at 1.10 Å, BO at 1.30 Å, CaO2 at 1.43 Å, 2 O at 1.55 Å, BO at 1.86 Å, Ca at 2.07 Å, BO at 2.19 Å, BO at 2.45 Å, Ca at 2.57 Å, BO at 2.78 Å, 2 O at 3.09 Å, CaO2 at 3.22 Å, BO at 3.34 Å, BO at 3.54 Å, O at 3.89 Å and BO2 at 4.05 Å beneath it as cut"}, "method": {"name": "r²SCAN on a slab, with HSE06 for the band edges that are marked so", "program": "dft", "known_error": "In our tests on ten faces, ionisation energies were on average 0.4 eV off in HSE06 and 0.8 in r²SCAN, and up to 1.1 and 1.7 too low (MgO), and seven faces' affinities 0.3 and 0.4 eV off on average, and up to 0.9 and 1.2; the surface energy is untested."}, "notes": ["The band edges are the crystal's own, and leave out the face's states in the gap.", "The cut isn't flat, but goes round some atoms.", "The cut breaks 8.7 Ca–O (2.36 to 2.52 Å) and 4.4 B–O (1.39 to 1.44 Å) bonds per nm², for the two new faces together.", "The slab is bare and stoichiometric. A learned potential (PET-OMat) chose its cut and starting positions, from which r²SCAN relaxed it, with its middle held. A reconstruction may have been missed.", "The remaining notes are on the crystal's structure and ground state.", "The gap in r²SCAN is typically 20 to 30% too narrow, by our tests."], "caution": "Some of these results are doubtful; see the notes after them.", "structure": {"cell": {"a": 8.568, "b": 10.724, "c": 8.631, "beta": 111.31}, "sites": [["Ca", "4e", 0.0251, 0.0085, 0.2814], ["Ca", "4e", 0.4157, 0.1615, 0.6406], ["B", "4e", 0.0092, 0.2495, 0.9881], ["B", "4e", 0.196, 0.237, 0.3073], ["B", "4e", 0.24, 0.6157, 0.6212], ["B", "4e", 0.2852, 0.6554, 0.1006], ["B", "4e", 0.287, 0.0635, 0.9599], ["B", "4e", 0.4163, 0.08, 0.267], ["O", "4e", 0.0709, 0.1988, 0.1543], ["O", "4e", 0.0803, 0.6527, 0.6261], ["O", "4e", 0.1142, 0.6351, 0.0287], ["O", "4e", 0.1437, 0.195, 0.4448], ["O", "4e", 0.2199, 0.5506, 0.463], ["O", "4e", 0.2239, 0.1241, 0.8075], ["O", "4e", 0.326, 0.5352, 0.7647], ["O", "4e", 0.3458, 0.7264, 0.6376], ["O", "4e", 0.362, 0.1803, 0.3462], ["O", "4e", 0.3983, 0.5582, 0.1378], ["O", "4e", 0.3997, 0.1189, 0.0959]], "relaxed_in": "r²SCAN", "starting_structure": "a calculated one from the Materials Project", "slab": {"atoms": 228, "thickness_A": 24.1, "surface_cell": {"a": 8.57, "b": 10.72, "gamma": 90.0}}}, "values": {"surface_energy_J_per_m2": 0.87, "ionisation_energy_eV": 7.78, "electron_affinity_eV": 1.48, "ionisation_energy_hse06_eV": 8.66, "electron_affinity_hse06_eV": 1.14, "gap_at_face_eV": 5.17, "filled_surface_states_above_valence_top_eV": 0.93, "empty_surface_states_below_conduction_bottom_eV": 0.2, "tensile_surface_stress_averaged_over_directions_N_per_m": -0.6, "outer_atoms_move_out_from_slab_middle_A": {"O": -0.39, "B": -0.64}}, "ground_state": {"method": "r²SCAN", "program": "dft", "energy_above_hull_meV_per_atom": 0, "magnetic_order": "none"}, "notes_on_the_results": {"notes": ["Relaxing forms new B–O bonds of 1.47 Å in place of severed ones.", "It moves O atoms by up to 1.8 Å, so the values are of a face that has rearranged, and may no longer end as it was cut.", "The gap is wider than any in our tests, so the band edges may be off by more than in those."]}, "run_times": {"this_property": ["The learned potential PET-OMat, first guess at the structure, which DFT may not use (76 atoms): 16 s on 4 vCPUs (Intel Xeon).", "The learned potential PET-OMat, screening and relaxations of candidate slabs, 5 runs: from 12 s (at most 128 atoms) to 21 min (at most 200 atoms, 6 faces) on 16 vCPUs, summing to 36 min.", "r²SCAN relaxation in a fixed cell, 6 runs (4 k-points, cell with vacuum): from 51 s (76 atoms, 7 steps) to 4.5 min (228 atoms, 9 steps) on 16 vCPUs, summing to 12 min.", "r²SCAN single point, 9 runs: from 12 s (76 atoms, 9 k-points, cell with vacuum) to 3.0 min (228 atoms, 6 k-points, cell with vacuum) on 16 vCPUs, summing to 11 min.", "r²SCAN single point, 2 runs (76 atoms): 53 s (3×3×3 k-mesh) and 54 s (24 k-points) on 4 vCPUs (Intel Xeon 6975P-C).", "r²SCAN single point with band energies, 5 runs: from 17 s (76 atoms, 12 k-points, bands at 1 k-point) to 9.0 min (228 atoms, 6 k-points, bands at 14 k-points, cell with vacuum) on 16 vCPUs, summing to 19 min.", "HSE06 single point (76 atoms, 8 k-points): 42 s on 32 vCPUs (Intel Xeon).", "HSE06 single point, 2 runs (4 k-points, cell with vacuum): 97 s (76 atoms) and 6.2 min (152 atoms) on 16 vCPUs (Intel Xeon).", "Together these used 23 vCPU-hours.", "These runs were for 3 cuts of its faces together."]}}